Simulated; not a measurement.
{"formula": "K2HI", "space_group": "Pnma", "property": "orbital make-up of the electronic states", "method": {"name": "r²SCAN+rVV10, with Löwdin's projections of the states", "program": "our DFT code", "known_error": "In our tests on 61 crystals, our DFT code and VASP agreed within 0.05 eV on a centre and 1 point on a share nine times in ten, but another choice of orbitals often changes a share by 10 to 60% of itself, and typically moves a centre by 0.1 eV, or by 0.3 for an early metal's d and 0.7 for a metal's p."}, "notes": ["Our DFT code projects the states on free atoms' orbitals, made orthogonal by Löwdin's method, and our own script averages over energy, so counts and shares are approximate.", "A shell's centre is the mean energy of the middle 80% of its filled states, over all its element's atoms, and its marks are the means around their 10% and 90% points. Its count includes its share of the bonds, so a formally empty shell has one too.", "Energies are from the valence-band top, and states are counted down to −12 eV, or −17 for K 3p and I 5p. A shell may have gaps between its marks, so its centre is a mean and needn't be a level. Weight in a distant band can pull a mark far out, and the centre too.", "The shares of the highest filled and the lowest empty state are means over any states that are degenerate with them. Those within 0.3 eV can differ, since a flatter band nearby can outweigh that state.", "These states are calculated without spin–orbit coupling, which would split I 5p.", "The remaining notes are on the crystal's structure and ground state.", "The gap in r²SCAN+rVV10 is typically 20 to 30% too narrow, by our tests."], "caution": "Some of these results are doubtful; see the notes after them.", "values": {"filled_shells": {"K 3p": {"electrons_per_atom": 6.0, "centre_eV": -13.18, "lower_mark_eV": -13.4, "upper_mark_eV": -13.0}, "H 1s": {"electrons_per_atom": 1.6, "centre_eV": -0.23, "lower_mark_eV": -0.5, "upper_mark_eV": -0.1}, "I 5p": {"electrons_per_atom": 5.7, "centre_eV": -1.86, "lower_mark_eV": -2.3, "upper_mark_eV": -1.5}}, "shares_within_0.3_eV_of_the_valence_band_top_percent": {"H 1s": 81, "I 5p": 6, "the rest": 13}, "shares_within_0.3_eV_of_the_conduction_band_bottom_percent": {"I 5p": 2, "H 1s": 1, "the rest": 97}, "shares_of_the_highest_filled_state_percent": {"H 1s": 94, "the rest": 5}, "shares_of_the_lowest_empty_state_percent": {"I 5p": 1, "H 1s": 1, "the rest": 98}}, "structure": {"cell": {"a": 7.62, "b": 4.789, "c": 14.075}, "sites": [["K", "4c", 0.1417, 0.25, 0.2428], ["K", "4c", 0.1816, 0.25, 0.5297], ["H", "4c", 0.4142, 0.25, 0.1108], ["I", "4c", 0.1176, 0.25, 0.8698]], "relaxed_in": "r²SCAN+rVV10", "starting_structure": "a calculated one from the Alexandria database"}, "ground_state": {"method": "r²SCAN+rVV10", "program": "our DFT code", "energy_above_hull_meV_per_atom": 20, "magnetic_order": "none"}, "notes_on_the_results": {"notes": ["The highest energy at which K 3p holds most of the states is −13.01 eV, and the next band begins 1.00 eV above that.", "The rest of the states lies in shells that aren't named, such as most elements' outer s, or in no orbital, as between the atoms. At the conduction-band bottom it is so large that the named shells are a poor description. Most metals' empty p shells aren't projected on, so their neighbours' counts and shares take in part of that weight."]}, "run_times": {"this_property": ["Our DFT code, r²SCAN+rVV10 single point with density of states (16 atoms, 72 k-points, 384-point k-mesh for the density of states): 59 s on 16 vCPUs (Intel Xeon)."]}}